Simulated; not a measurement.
{"material": "amorphous SiO₂/largely crystalline HfO₂ with an oxide layer of Ta, at 10.9×10¹⁴ cations/cm²", "family": "thinner and thicker dipole layers between amorphous silica and largely crystalline hafnia", "design": {"dopant": "Ta", "codopant": null, "share": 50, "cations": 12}, "added_cations_1e14_per_cm2": {"Ta": 10.88}, "method": "Learned potentials made this structure. NEP89 quenched the two films, and PET-MAD relaxed them, and then, with every mass set to 25 u, melted the middle of the stack at 5000 K, held it at 3200 K for 4.5 ps, cooled it to 1400 K in 9 ps and then to 100 K, and relaxed it. r²SCAN at 500 eV (PAW, Γ point, dipole correction) then relaxed it for up to 12 steps, towards 0.12 eV/Å. Atoms tagged 0 stayed where the potentials put them, and those tagged 2 moved as one body. The undoped stacks' and crystalline oxides' values were calculated beforehand in the DFT code, with the same PAW files. A threshold shift is the vacuum step of a blank, which is the same stack with a layer of HfO₂, less this stack's. The blank's layer has as many cations as this one. What HSE06 adds to the blank is taken from a blank with eight. No cell was tested for whether bonds still join the silica to the hafnia.", "check_against_measurements": "At this dose the method failed its check. With La, Al and Y, mean shifts from the blank were 0.37 V off, where predicting no shift gives 0.29, though the three came out in the measured order. From the stack with no layer, which wasn't the check's zero, they were 0.20 V off. The measured values were interpolated or scaled from other doses, and the other elements and quantities are unchecked at this one. Measured with Ta alone, in other stacks: about +0.1 V from a cap of unknown dose (Sato et al., VLSI Symposium 2008).", "limits": "There is no silicon channel, gate metal or fixed charge, and the layer was put at the interface by hand. The potentials have no explicit long-range electrostatics. PET-MAD's energies favour large dipoles more than r²SCAN's do, so it probably exaggerates differences between layers. The slab's free faces can set its gap. The melt's height is fixed by an assumed volume for each oxide, which the added thickness mostly repeats.", "note": "This is one small glass. Its step scatters from glass to glass by 0.6 to 1.2 V, depending on the layer, so only the mean of many is a prediction. A state's shares are as the DFT code divides it among the atoms, and another division would give other shares.", "zero_of_the_shifts": "The blank only adds HfO₂ to HfO₂, which should shift nothing, yet its vacuum step lies 0.41 ± 0.05 V from that of the stack with no layer, for an unknown cause. So the zero of these shifts is unsure by about that much, and those from the blank were mostly more negative than the measured ones. This layer's mean shift is negative from the blank and positive from the stack with no layer, so the calculation doesn't show which way it moves a threshold.", "threshold_shift_of_all_cells_V": {"mean": -0.365, "standard_error": 0.061, "cells": 128, "mean_from_the_stack_with_no_layer": 0.045}, "r2SCAN": {"vacuum_step_hafnia_less_silica_eV": -2.77, "slab_gap_eV": 2.693, "highest_filled_state_shares": {"O": 0.94, "Si": 0.06, "Hf": 0.0, "Ta": 0.0}, "lowest_empty_state_shares": {"O": 0.35, "Si": 0.0, "Hf": 0.06, "Ta": 0.59}, "threshold_shift_V": 0.724, "largest_force_left_eV_per_angstrom": 0.093, "dopants": {"Ta": {"effective_coordination_number": 4.94, "oxygen_bond_angstrom": 1.931, "share_of_its_oxygens_on_Si": 0.13, "share_of_its_oxygens_on_Hf": 0.62}}, "Si_O_Si_bridges": 46, "oxygens_on_one_Si": 5, "O_O_bonds": 0}, "structure_from_the_learned_potentials": {"cell_angstrom": [10.5, 10.5, 31.0], "elements": "O O O O Si O O Si O O O Si O O Si O O Si O O O O O O O O O O Si O Si O Si O O Si O Si O O O O Si O Si O O Si O O Si Si Si O O Si O O O O O Si Si O Si Si O Si Si Si O O O O O O O O O O Hf Hf Hf Hf Hf O Hf O O Hf Hf O O O O O O O O Hf O O O Hf Hf O Hf O O Hf Hf O Hf O O Hf O O O O O O Hf O O Hf Hf Hf O O Hf Hf Hf O Hf O O O O O O O O O O Ta Ta O Ta O Ta Ta O O Ta Ta O O O O O O Ta O O Ta O O O O O Ta O O O O O Ta O O O O O O Ta O", "tags": "010000101011000010001100101101100111011101101010101010001111111000110110212121212221211122121222221122121221111222212111122112112111222211111221111111111111111111111111111111111111111111", "positions_angstrom": [[1.927, 1.31, 7.517], [8.507, 8.254, 12.255], [3.949, 4.829, 5.746], [0.362, 1.265, 5.396], [1.901, 1.433, 5.884], [4.692, 8.739, 5.261], [8.234, 5.612, 12.14], [2.369, 4.428, 5.876], [9.309, 2.145, 14.286], [0.579, 6.617, 7.319], [0.309, 8.361, 9.375], [7.123, 4.442, 11.974], [9.398, 4.539, 7.097], [5.057, 4.369, 7.946], [8.849, 8.543, 5.941], [2.846, 0.21, 5.369], [0.141, 9.63, 11.722], [0.757, 1.27, 8.633], [10.086, 7.746, 5.22], [2.122, 8.178, 5.74], [8.451, 0.434, 12.428], [0.067, 6.738, 11.577], [7.41, 8.107, 5.308], [7.438, 3.297, 8.322], [4.361, 3.25, 9.885], [5.612, 6.641, 6.555], [4.616, 7.927, 9.441], [2.445, 6.316, 10.248], [5.364, 5.053, 6.515], [1.082, 4.387, 11.534], [3.784, 2.981, 11.336], [6.166, 9.104, 7.38], [8.04, 3.655, 6.845], [2.359, 2.221, 11.405], [0.112, 5.275, 9.408], [9.194, 8.328, 9.089], [9.86, 1.13, 7.829], [8.952, 1.957, 12.727], [4.668, 1.64, 11.816], [0.611, 2.646, 9.486], [2.357, 2.89, 5.322], [8.645, 9.632, 9.984], [8.938, 6.877, 11.479], [6.804, 4.389, 6.034], [0.933, 2.856, 11.055], [1.598, 4.3, 7.331], [5.954, 10.214, 11.829], [5.981, 8.136, 6.072], [6.488, 1.991, 9.996], [1.528, 5.65, 5.121], [5.625, 0.85, 10.65], [9.491, 1.085, 6.241], [5.976, 3.525, 9.228], [8.904, 10.156, 5.79], [3.611, 9.394, 7.567], [0.962, 7.053, 5.802], [3.795, 4.235, 12.356], [1.27, 0.194, 9.676], [8.55, 7.07, 9.903], [10.301, 2.128, 11.903], [6.477, 4.535, 10.507], [9.012, 9.666, 11.604], [3.522, 7.506, 10.574], [8.875, 8.168, 7.515], [4.966, 9.235, 8.458], [0.256, 5.11, 7.835], [4.299, 7.024, 11.941], [0.985, 5.745, 10.678], [3.306, 9.262, 5.968], [1.095, 9.314, 10.447], [5.031, 10.497, 9.43], [8.444, 2.309, 6.021], [2.578, 6.546, 25.817], [2.484, 5.369, 22.192], [2.573, 1.297, 25.82], [7.081, 2.747, 20.473], [6.075, 8.986, 25.876], [4.633, 3.173, 21.011], [4.322, 1.336, 23.866], [7.824, 3.018, 12.307], [9.576, 5.175, 24.346], [4.326, 2.589, 25.45], [0.827, 7.838, 25.447], [8.045, 5.864, 18.317], [7.824, 7.839, 25.447], [4.32, 4.505, 15.186], [0.821, 6.662, 21.692], [9.62, 0.096, 22.078], [7.825, 1.339, 23.865], [0.826, 2.588, 25.448], [0.692, 1.689, 21.801], [2.576, 8.987, 25.879], [7.184, 6.596, 16.684], [0.827, 4.06, 24.059], [0.822, 1.338, 23.864], [2.576, 3.738, 25.877], [9.574, 6.543, 25.818], [7.823, 6.588, 23.863], [0.085, 4.482, 15.308], [2.564, 9.305, 20.236], [6.074, 6.545, 25.818], [9.576, 3.734, 25.871], [8.225, 1.713, 16.682], [2.578, 10.425, 24.351], [9.632, 9.483, 20.316], [6.075, 1.296, 25.82], [6.075, 5.175, 24.347], [8.703, 4.04, 17.705], [9.692, 5.574, 22.245], [7.897, 6.795, 21.841], [4.144, 1.363, 21.795], [7.825, 9.312, 24.06], [6.076, 10.425, 24.35], [9.576, 8.983, 25.871], [6.076, 3.737, 25.874], [7.929, 1.368, 21.697], [4.323, 6.586, 23.861], [9.139, 1.653, 19.289], [2.558, 8.248, 18.486], [2.6, 0.071, 22.183], [6.236, 7.892, 21.953], [4.325, 4.06, 24.06], [4.325, 7.837, 25.448], [7.734, 5.5, 20.326], [1.08, 2.845, 19.843], [7.826, 2.589, 25.448], [7.405, 2.463, 18.299], [2.043, 4.684, 15.448], [4.326, 9.31, 24.061], [9.848, 6.624, 18.417], [2.76, 4.12, 20.485], [4.498, 6.993, 21.772], [9.577, 10.425, 24.348], [0.829, 9.311, 24.061], [2.576, 5.174, 24.347], [7.825, 4.061, 24.059], [6.007, 0.634, 22.193], [9.51, 2.612, 21.977], [4.68, 8.712, 20.134], [0.737, 8.161, 20.102], [6.093, 5.331, 22.238], [9.576, 1.293, 25.82], [0.824, 6.586, 23.863], [2.446, 2.694, 21.94], [3.656, 0.637, 19.847], [5.855, 3.434, 15.254], [1.249, 6.886, 18.305], [4.42, 5.594, 20.265], [6.483, 8.083, 15.798], [2.606, 5.994, 14.086], [9.255, 3.197, 15.873], [5.135, 0.289, 13.473], [0.571, 7.876, 16.57], [5.801, 1.891, 14.185], [4.364, 5.802, 13.4], [2.408, 0.871, 15.558], [0.855, 0.244, 20.181], [6.084, 4.693, 13.244], [5.625, 2.665, 16.95], [6.355, 4.407, 18.613], [7.678, 10.196, 20.321], [7.576, 4.094, 15.352], [10.024, 9.326, 16.378], [5.947, 0.793, 18.676], [3.288, 0.167, 13.965], [0.405, 1.607, 18.618], [2.305, 2.632, 15.173], [7.461, 7.885, 19.261], [5.364, 7.034, 14.649], [1.48, 5.701, 19.896], [9.963, 9.987, 18.12], [6.041, 4.407, 20.476], [5.823, 8.88, 17.384], [0.237, 2.451, 16.989], [4.127, 0.695, 16.348], [8.339, 8.826, 15.694], [2.55, 8.781, 10.896], [4.118, 1.502, 18.13], [2.147, 0.884, 17.667], [2.045, 5.604, 17.19], [2.688, 7.92, 21.702], [0.685, 10.462, 15.411], [9.424, 8.031, 21.665], [3.502, 3.15, 18.636], [6.236, 9.292, 19.258], [5.983, 9.608, 14.567]]}, "structure_after_r2SCAN": {"cell_angstrom": [10.5, 10.5, 31.0], "elements": "O O O O Si O O Si O O O Si O O Si O O Si O O O O O O O O O O Si O Si O Si O O Si O Si O O O O Si O Si O O Si O O Si Si Si O O Si O O O O O Si Si O Si Si O Si Si Si O O O O O O O O O O Hf Hf Hf Hf Hf O Hf O O Hf Hf O O O O O O O O Hf O O O Hf Hf O Hf O O Hf Hf O Hf O O Hf O O O O O O Hf O O Hf Hf Hf O O Hf Hf Hf O Hf O O O O O O O O O O Ta Ta O Ta O Ta Ta O O Ta Ta O O O O O O Ta O O Ta O O O O O Ta O O O O O Ta O O O O O O Ta O", "tags": "010000101011000010001100101101100111011101101010101010001111111000110110212121212221211122121222221122121221111222212111122112112111222211111221111111111111111111111111111111111111111111", "positions_angstrom": [[1.927, 1.31, 7.517], [8.517, 8.169, 12.232], [3.949, 4.829, 5.746], [0.362, 1.265, 5.396], [1.901, 1.433, 5.884], [4.692, 8.739, 5.261], [8.302, 5.53, 12.083], [2.369, 4.428, 5.876], [9.509, 2.083, 14.101], [0.579, 6.617, 7.319], [0.34, 8.345, 9.352], [7.219, 4.348, 11.89], [9.398, 4.539, 7.097], [5.057, 4.369, 7.946], [8.849, 8.543, 5.941], [2.846, 0.21, 5.369], [0.157, 9.54, 11.724], [0.757, 1.27, 8.633], [10.086, 7.746, 5.22], [2.122, 8.178, 5.74], [8.478, 0.352, 12.405], [0.112, 6.69, 11.584], [7.41, 8.107, 5.308], [7.438, 3.297, 8.322], [4.391, 3.149, 9.835], [5.612, 6.641, 6.555], [4.639, 7.916, 9.429], [2.483, 6.271, 10.26], [5.364, 5.053, 6.515], [1.105, 4.331, 11.54], [3.858, 2.896, 11.302], [6.166, 9.104, 7.38], [8.04, 3.655, 6.845], [2.419, 2.182, 11.399], [0.136, 5.258, 9.413], [9.225, 8.294, 9.073], [9.86, 1.13, 7.829], [9.046, 1.859, 12.58], [4.746, 1.573, 11.802], [0.707, 2.683, 9.426], [2.357, 2.89, 5.322], [8.662, 9.578, 9.976], [8.987, 6.814, 11.443], [6.804, 4.389, 6.034], [1.005, 2.813, 10.999], [1.598, 4.3, 7.331], [6.069, 10.143, 11.708], [5.981, 8.136, 6.072], [6.544, 1.954, 9.959], [1.528, 5.65, 5.121], [5.67, 0.822, 10.595], [9.491, 1.085, 6.241], [5.985, 3.497, 9.19], [8.904, 10.156, 5.79], [3.611, 9.394, 7.567], [0.962, 7.053, 5.802], [3.902, 4.177, 12.29], [1.241, 0.203, 9.704], [8.606, 7.016, 9.872], [10.362, 1.969, 11.71], [6.476, 4.497, 10.484], [9.031, 9.58, 11.585], [3.546, 7.482, 10.552], [8.875, 8.168, 7.515], [4.966, 9.235, 8.458], [0.256, 5.11, 7.835], [4.374, 6.989, 11.894], [1.023, 5.696, 10.68], [3.306, 9.262, 5.968], [1.114, 9.293, 10.432], [4.985, 10.51, 9.408], [8.444, 2.309, 6.021], [2.926, 6.288, 25.536], [2.838, 5.12, 21.923], [2.922, 1.039, 25.539], [7.43, 2.55, 20.236], [6.424, 8.728, 25.594], [4.964, 2.926, 20.712], [4.671, 1.079, 23.584], [7.94, 2.936, 12.173], [9.925, 4.917, 24.064], [4.674, 2.332, 25.168], [1.175, 7.581, 25.166], [8.384, 5.657, 18.068], [8.173, 7.581, 25.166], [4.53, 4.384, 15.106], [1.152, 6.416, 21.414], [9.972, -0.159, 21.791], [8.173, 1.081, 23.584], [1.174, 2.331, 25.167], [1.037, 1.418, 21.52], [2.925, 8.729, 25.598], [7.454, 6.415, 16.5], [1.176, 3.802, 23.778], [1.17, 1.08, 23.582], [2.924, 3.48, 25.596], [9.923, 6.285, 25.536], [8.171, 6.331, 23.582], [0.347, 4.344, 15.188], [2.896, 9.066, 19.967], [6.422, 6.288, 25.536], [9.924, 3.477, 25.59], [8.53, 1.509, 16.487], [2.926, 10.167, 24.069], [9.939, 9.221, 20.012], [6.424, 1.039, 25.539], [6.424, 4.918, 24.065], [9.063, 3.815, 17.562], [10.024, 5.335, 21.968], [8.236, 6.572, 21.57], [4.488, 1.124, 21.504], [8.174, 9.054, 23.778], [6.424, 10.168, 24.069], [9.925, 8.725, 25.59], [6.425, 3.479, 25.593], [8.287, 1.14, 21.416], [4.672, 6.329, 23.579], [9.448, 1.361, 19.076], [2.923, 8.02, 18.223], [2.94, -0.172, 21.905], [6.566, 7.65, 21.707], [4.674, 3.802, 23.779], [4.674, 7.58, 25.166], [8.044, 5.302, 20.048], [1.368, 2.603, 19.58], [8.174, 2.332, 25.167], [7.692, 2.236, 18.066], [2.317, 4.481, 15.29], [4.674, 9.052, 23.78], [10.174, 6.436, 18.132], [3.069, 3.873, 20.204], [4.818, 6.753, 21.5], [9.926, 10.167, 24.067], [1.178, 9.054, 23.78], [2.924, 4.917, 24.066], [8.174, 3.804, 23.777], [6.349, 0.405, 21.909], [9.874, 2.361, 21.729], [5.014, 8.458, 19.897], [1.078, 7.912, 19.819], [6.43, 5.087, 21.964], [9.924, 1.035, 25.539], [1.173, 6.328, 23.582], [2.788, 2.438, 21.652], [3.988, 0.383, 19.573], [6.1, 3.348, 15.077], [1.588, 6.68, 18.056], [4.735, 5.368, 19.989], [6.808, 7.911, 15.579], [2.802, 5.933, 14.05], [9.543, 3.049, 15.713], [5.358, 0.162, 13.395], [0.986, 7.612, 16.301], [6.047, 1.778, 14.069], [4.512, 5.728, 13.302], [2.623, 0.687, 15.335], [1.185, -0.02, 19.883], [6.218, 4.529, 13.203], [5.9, 2.447, 16.759], [6.67, 4.193, 18.345], [8.01, 9.978, 20.091], [7.833, 3.961, 15.267], [10.362, 9.018, 16.109], [6.277, 0.568, 18.464], [3.502, -0.069, 13.783], [0.698, 1.359, 18.364], [2.574, 2.448, 14.911], [7.873, 7.719, 19.038], [5.622, 6.895, 14.492], [1.786, 5.453, 19.656], [10.272, 9.694, 17.839], [6.354, 4.189, 20.197], [6.168, 8.697, 17.185], [0.549, 2.179, 16.713], [4.397, 0.52, 16.072], [8.676, 8.544, 15.413], [2.571, 8.752, 10.873], [4.447, 1.285, 17.853], [2.448, 0.653, 17.419], [2.387, 5.311, 17.057], [3.01, 7.674, 21.435], [0.934, 10.23, 15.16], [9.773, 7.786, 21.39], [3.783, 2.913, 18.374], [6.573, 9.08, 19.042], [6.261, 9.463, 14.429]]}, "run_times": ["melt and quench of 2 cells with the learned potential PET-MAD, 64 runs (186 atoms): 2,757 to 5,511 s each on 4 vCPUs (AMD EPYC, Intel Xeon).", "r²SCAN relaxation, 128 runs (186 atoms): 140 to 1,916 s each on 16 vCPUs (AMD EPYC, Intel Xeon).", "HSE06 single point, 4 runs (186 atoms): 699 to 1,373 s each on 16 vCPUs (AMD EPYC, Intel Xeon)."]}